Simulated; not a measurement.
{"formula": "Li4Y3PaTe8", "space_group": "R-3m", "property": "relaxed structure and formation energy", "method": {"name": "r²SCAN+rVV10", "program": "dft", "known_error": "On compounds of Pa to Cm in our tests, with or without rVV10, it missed over 50 measured formation enthalpies by 0.07 to 0.08 eV per atom and 147 volumes by 2.2% on average. Its competing phases and elements may have used any of our builds. Put on one zero, their energies agreed within 0.13 meV per atom in nine of ten, but about one magnetic run in fifty ended in another state."}, "notes": ["A learned potential took the relaxation's first steps, and DFT finished it. No distortion of lower symmetry was looked for, except any that an order of spins or orbitals brings, so the crystal may be unstable against one.", "The values with spin–orbit coupling rest on a further run, with no atom moved and the spins started along c. All the others leave it out. With Pa to Cm we haven't tested the coupling's effect on the formation energy against measurement, and it can differ much between functionals and between programs.", "The hull is built from a list of measured and predicted phases of these elements, in the same method. Most of those were relaxed by a learned potential and then loosely by DFT, which in a few left the potential's cell as it was.", "In our tests the cohesive energies of 22 transition metals missed by 0.4 eV per atom on average, and a compound carries its elements' errors in proportion.", "In our tests the cohesive energies of Th to Cm missed by up to 1 eV per atom.", "The states at the Fermi level are averaged over about 0.1 eV.", "A label such as Li1 counts that element's sites, in the structure's order.", "The formation energy is relative to bcc Li, hcp Y (ferromagnetic in r²SCAN+rVV10, unlike the real metal; the moments lower that metal by about 40 meV per Y atom), tetragonal Pa and trigonal Te.", "Our list of phases has no other structure of this formula, so none was compared.", "Few compounds of Pa have been made, so a missing competing phase is likelier than usual.", "A partly filled 5f shell has several states in r²SCAN, and a calculation can end in one that is up to 0.1 eV per atom above the lowest, with another gap and another ranking of the magnetic orders. In our tests, r²SCAN's volumes for metals with moments on uranium, plutonium or americium ran from 6% too small to 15% too large.", "Protactinium has no stable isotope, so this crystal is radioactive.", "r²SCAN+rVV10 can give a metal moments that are too large, or that the real one lacks, and can choose the wrong order."], "caution": "Some of these results are doubtful; see the notes after them.", "values": {"formation_energy_eV_per_atom": -1.393, "energy_above_hull_meV_per_atom": 22, "cohesive_energy_eV_per_atom": 4.29, "band_gap_eV": 0.0, "states_at_fermi_level_per_eV_per_atom": 0.38, "unenhanced_sommerfeld_coefficient_mJ_per_K2_per_mol_of_atoms": 0.91, "density_g_per_cm3": 5.62, "volume_Å3_per_atom": 28.53, "magnetic_order": "antiferromagnetic", "kind_of_order_is_decided_in_this_method": false, "net_moment_μB_per_formula_unit": 0.0, "formation_energy_with_spin_orbit_eV_per_atom": -1.383, "band_gap_with_spin_orbit_eV": 0.0, "states_at_fermi_level_with_spin_orbit_per_eV_per_atom": 0.41, "dimensions_of_bonding": 3, "is_polar": false, "nearest_neighbours_Å": {"Li–Te": 3.0, "Y–Te": 3.08, "Pa–Te": 3.11}, "neighbours": {"Li1": "6 Te at 3.00 Å [LiTe₆ octahedron]", "Li2": "6 Te at 3.03 Å [LiTe₆ octahedron]", "Y": "6 Te at 3.08 Å [YTe₆ octahedron]", "Pa": "6 Te at 3.11 Å [PaTe₆ octahedron]", "Te1": "3 Li at 3.03 Å and 3 Y at 3.08 Å", "Te2": "3 Li (1 at 3.00 and 2 at 3.03 Å), 2 Y at 3.08 Å and 1 Pa at 3.11 Å"}, "lowest_mixture_of_other_formulas": [{"formula": "LiYTe2", "space_group": "R-3m", "share_of_atoms": 0.75, "formation_energy_eV_per_atom": -1.532, "structure_is_by_analogy": true}, {"formula": "Pa7Te12", "space_group": "P-6", "share_of_atoms": 0.146, "formation_energy_eV_per_atom": -1.039, "structure_is_by_analogy": true}, {"formula": "Li2Te", "space_group": "Fm-3m", "share_of_atoms": 0.094, "formation_energy_eV_per_atom": -1.178, "structure_is_from": "the Materials Project"}, {"formula": "Pa7Te", "space_group": "Fm-3m", "share_of_atoms": 0.01, "formation_energy_eV_per_atom": -0.245, "structure_is_from": "Alexandria"}], "energy_above_that_mixture_meV_per_atom": 22}, "structure": {"cell": {"a": 8.652, "c": 21.125}, "sites": [["Li", "3a", 0, 0, 0], ["Li", "9e", 0.5, 0, 0], ["Y", "9d", 0.5, 0, 0.5], ["Pa", "3b", 0, 0, 0.5], ["Te", "6c", 0, 0, 0.2519], ["Te", "18h", 0.1649, 0.8351, 0.0803]], "relaxed_in": "r²SCAN+rVV10", "before_relaxation": {"source": "a calculated one from the Alexandria database", "space_group": "R-3m", "cell": {"a": 8.641, "c": 21.325}, "sites": [["Li", "3a", 0, 0, 0], ["Li", "9e", 0.5, 0, 0], ["Y", "9d", 0.5, 0, 0.5], ["Pa", "3b", 0, 0, 0.5], ["Te", "6c", 0, 0, 0.2523], ["Te", "18h", 0.1661, 0.8339, 0.0802]]}}, "notes_on_the_results": {"notes": ["Through its 6 Te, Li1 shares edges with 6 Li and 6 Y, and corners with 6 Pa. Through its 6 Te, Li2 shares edges with 6 Li, 4 Y and 2 Pa, and corners with 6 Y. Through its 6 Te, Y shares edges with 6 Li, 4 Y and 2 Pa, and corners with 6 Li. Through its 6 Te, Pa shares edges with 6 Li and 6 Y, and corners with 6 Li.", "The moments on protactinium are the spins alone, without the orbital moment, which opposes the spin and is usually as large or larger. The real moments on protactinium, and their order, may be quite different, and in many such metals they vanish.", "The magnetic order is undecided, since the states that were compared may fill their orbitals differently.", "Its Fermi level lies about 0.5 eV above a gap of about 1.2 eV, with 4 electrons between them for every 32 atoms. DFT can miss strong correlation in the 5f bands of protactinium, so the real states at the Fermi level may be quite different."]}, "run_times": {"relaxation_and_ground_state": ["The learned potential PET-MAD, first guess at the structure, which DFT may not use (16 atoms): 12 s on 4 vCPUs (Intel Xeon).", "r²SCAN+rVV10 single point (16 atoms, 3×3×3 k-mesh, spin-polarised): 2.5 min on 4 vCPUs (Intel Xeon).", "r²SCAN+rVV10 single point, 7 runs (spin-polarised): from 32 s (16 atoms, 50 k-points, light settings) to 34 min (32 atoms, 256 k-points) on 16 vCPUs (Intel Xeon), summing to 41 min.", "r²SCAN+rVV10 relaxation, 2 runs (spin-polarised): 2.4 min (16 atoms, 108 k-points, 5 steps) and 27 min (32 atoms, 63 k-points, 4 steps) on 16 vCPUs (Intel Xeon).", "r²SCAN+rVV10 single point, 10 runs: from 7 s (16 atoms, 5×5×5 k-mesh, light settings) to 4.7 min (32 atoms, 256 k-points, spin-polarised) on 16 vCPUs (Intel Xeon), summing to 13 min.", "r²SCAN+rVV10 relaxation, 5 runs (spin-polarised): from 89 s (16 atoms, 108 k-points, 6 steps) to 8.4 min (32 atoms, 168 k-points, 2 steps) on 16 vCPUs (Intel Xeon), summing to 22 min.", "r²SCAN+rVV10 single point with band energies (32 atoms, 168 k-points, bands at 132 k-points, spin-polarised): 11 min on 16 vCPUs (Intel Xeon).", "r²SCAN+rVV10 single point with density of states (32 atoms, 24 k-points, 192-point k-mesh for the density of states, spin-polarised): 3.9 min on 16 vCPUs (Intel Xeon).", "r²SCAN+rVV10+SOC single point with density of states (32 atoms, 24 k-points, 192-point k-mesh for the density of states): 9.0 min on 16 vCPUs (Intel Xeon).", "Together these used 35 vCPU-hours."]}}